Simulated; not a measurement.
{"title": "On β-ZrF₄(100) with one added ZrF₄ unit, SiCl₃(CH₃) hands one Cl to one Zr atom, and leaves with one of the surface's halogen atoms", "sort": "barrier of a ligand exchange", "process": "A model of a step in thermal atomic layer etching. Materials and reagents are varied systematically, so this pair needn't be a known or workable etch.", "equation": "F* + SiCl₃(CH₃) → Cl* + SiFCl₂(CH₃)", "notation": "A star marks what is bound to the surface. Each gas is the one written molecule, though some would condense or form dimers, as those of Al and Ga do strongly.", "surface": "β-ZrF₄(100) with one added ZrF₄ unit. The reacting atom is the added Zr. It starts with 6 F as neighbours, of which 2 F are terminal. Only paths that hand the ligand to that atom were searched. A deeper search found a form 0.06 eV lower in r²SCAN+rVV10, from which no path was sought.", "series": [{"series": "On fluorides and fluorinated surfaces, SiCl₃(CH₃) hands one Cl to a metal atom, and leaves with one of the surface's halogen atoms", "what_changes": "the surface", "here": "β-ZrF₄(100) with one added ZrF₄ unit"}, {"series": "On surfaces of ZrF₄, SiCl₃(CH₃) hands one Cl to a metal atom, and leaves with one of the surface's halogen atoms", "what_changes": "the face or the site", "here": "β-ZrF₄(100) with one added ZrF₄ unit"}, {"series": "On β-ZrF₄(100) with one added ZrF₄ unit, a reagent hands one Cl to one Zr atom, and leaves with one of the surface's halogen atoms", "what_changes": "the reagent", "here": "SiCl₃(CH₃)"}, {"series": "On β-ZrF₄(100) with one added ZrF₄ unit, a compound of Si hands one Cl to one Zr atom, and leaves with one of the surface's halogen atoms", "what_changes": "the ligands that stay", "here": "SiCl₃(CH₃)"}], "method": {"slab": "The slab was cut from the crystal, at r²SCAN+rVV10's lattice, as a stoichiometric and nonpolar one whose ending the learned potential PET-MAD chose. Both its sides were relaxed in r²SCAN+rVV10 before its lowest atoms were held. One formula unit was then put on top, in the lowest place that the potential found, as a model of a rough surface. A search with that potential then led to a lower form of its top, which DFT confirmed and relaxed. For this record DFT relaxed all but the 54 held atoms of the slab's 165 (Zr₃₃F₁₃₂), in a periodic cell of 12.59 by 12.59 Å at 75° (1.54 nm²) that is 32.5 Å high.", "dft": "Plane-wave PAW DFT, with a cutoff of 570 eV (around which the plane waves fade out), the Γ point alone, Gaussian smearing of 0.02 eV and a dipole correction. Each gas is one molecule in a box, at the same cutoff. Structures were converged on r²SCAN+rVV10's own forces, to 0.03 eV/Å unless a doubt says otherwise, by our optimiser, in which a learned potential only chooses the next point. Each energy is then a single point with a search for lower electronic states, magnetic ones included. The values in HSE06-D3(BJ), rev-vdW-DF2, RPBE and ωB97M-V are such single points on r²SCAN+rVV10's structures, and not those methods' own minima or saddles. RPBE has no dispersion term, so can put a state that dispersion binds, as it does a large adsorbed molecule, far too high. The values on a finer k-mesh are single points on the same structures.", "search": "Paths were searched with the potential PET-MAD (PET-MAD-S 1.6, learned from r²SCAN without spin), with D3(BJ) added. From 42 choices of reacting atoms it relaxed 224 poses with the bonds half made, tried to climb from 44 of them to saddles, and drove the bonds from 20 other starts, and found 39 paths, repeats included. The choices were of these sorts: Si goes to a terminal F of the same Zr atom; Si goes to a terminal F that isn't bonded to that Zr atom; Si goes to a bridging F of the same Zr atom; Si goes to a bridging F that isn't bonded to that Zr atom. 3 of the lowest paths were then tried in DFT. The record gives one that runs downhill from the gas if there is one, and otherwise the lowest, preferring those without side reactions. Each saddle has a negative curvature in DFT, and was followed down on both sides. A lower path, or another reaction altogether, may exist. Any barrier between the gas and the path's start wasn't searched for in DFT. Where a path's products lie above its saddle, it was ranked mostly by their energy in the potential. The potential also searched for deeper bound states, from about 30 starts in which the ligand had already passed. DFT relaxed the adsorbed complex from a given start, which came from this gas on another form of this face. DFT relaxed the deeper bound state itself from a given start, which came from this gas on another form of this face.", "zero_point_terms": "They are harmonic, from the vibrations of 15 atoms at and around the reacting bonds, with all the others held.", "warnings": "The optimiser's points go through the program's interface for dynamics, which can warn of a trajectory's energy whenever the search jumps to an unrelated structure. A real change of electronic state at a given structure shows against its single point, and is then listed as a doubt."}, "known_errors": ["This sort missed our check against the temperatures at which chlorosilanes begin to exchange Cl for F on fluoride powders, which tests only an order. Over 14 cases, the path's highest point over the free reagent in r²SCAN+rVV10 put 16 of 22 like pairs (73%) in the measured order, where the mark was 75% and chance gives 50%. No other reagent or sort of surface was tested. Si(CH₃)₄, which doesn't react, lay above SiCl₄ on 5 of the 5 fluorides that have both values, where the mark was 5 of 6. No single step's measured barrier was found.", "A search with twice the effort and another seed led DFT to a highest saddle or a product over 0.1 eV lower in 8 of 28 repeated cases (by up to 1.19 eV), and to another sort of outcome in 3. On bare oxides alone, it found a lower one in 4 of 7. A finer k-mesh changed 14 cases' energies by 0.003 eV on average (0.4% of their mean size), and by at most 0.01.", "Molecules and crystals passed our check of the changes between like cases, against measured or tabulated enthalpies, which include the vibrations that these energies lack. r²SCAN+rVV10's mean errors, with their shares of the enthalpies' mean size, were 0.17 eV (5%) for 19 sublimations of halides, 0.10 eV (9%) for 13 gaseous dimers and adducts, 0.31 eV (33%) for 9 gas reactions that each exchange two to four F for Cl (half of it from InF₃ alone) and 0.33 eV (35%) for 4 reactions that form gaseous acetylacetonates. In the first two groups its values mostly lie above the enthalpies. On r²SCAN+rVV10's structures the four shares were 4, 8, 50 and 52% in HSE06-D3(BJ); 11, 10, 39 and 46% in rev-vdW-DF2; 43, 42, 41 and 53% in RPBE; 4, 5, 35 and 24% in ωB97M-V.", "Energies are electronic ones, extrapolated to no smearing, with no zero-point, thermal or entropy terms and no spin–orbit coupling. They hold for this slab and coverage, and the slab's size wasn't varied for this case."], "doubts": ["Some of these results are doubtful; see the notes after them."], "reacting_bonds": {"site_and_mechanism": "Si goes to a terminal F of the same Zr atom", "bonds_to_form": ["Cl167–Zr161", "Si166–F164"], "bonds_to_break": ["Si166–Cl167"], "bonds_free_to_break_or_stay": ["F164–Zr161"]}, "outcome": "One saddle was found on the path. Off this path, a larger rise is the leaving molecule's desorption (with any later settling of the surface), after the exchange, from the most strongly bound state that was found.", "values": [{"quantity": "barrier", "definition": "The energy of the saddle less that of the adsorbed complex. The path itself starts 0.25 eV above the latter, and no barrier between those two was calculated.", "eV": {"r²SCAN+rVV10": 0.81, "HSE06-D3(BJ)": 0.84, "rev-vdW-DF2": 0.74, "RPBE": 0.47, "ωB97M-V": 0.85, "r²SCAN+rVV10 on a finer k-mesh": 0.81}, "agreement": "The slab's 4 methods with dispersion span 0.11 eV, or 14% of r²SCAN+rVV10's value.", "zero_point_term_to_add_eV": {"r²SCAN+rVV10": 0.0}}, {"quantity": "saddle's energy from the gas", "definition": "The energy of the saddle less that of the reactants apart. It's negative where the saddle lies below the gas's level.", "eV": {"r²SCAN+rVV10": 0.06, "HSE06-D3(BJ)": 0.11, "rev-vdW-DF2": 0.21, "RPBE": 1.05, "ωB97M-V": 0.09, "r²SCAN+rVV10 on a finer k-mesh": 0.06}, "agreement": "The slab's 4 methods with dispersion agree on the sign, and span 0.15 eV. RPBE, without dispersion, has the same sign as r²SCAN+rVV10.", "zero_point_term_to_add_eV": {"r²SCAN+rVV10": 0.03}}, {"quantity": "reverse barrier", "definition": "The energy of the saddle less that of the path's end.", "eV": {"r²SCAN+rVV10": 0.88, "HSE06-D3(BJ)": 0.91, "rev-vdW-DF2": 0.78, "RPBE": 0.82, "ωB97M-V": 0.87, "r²SCAN+rVV10 on a finer k-mesh": 0.88}, "agreement": "The slab's 4 methods with dispersion span 0.13 eV, or 15% of r²SCAN+rVV10's value.", "zero_point_term_to_add_eV": {"r²SCAN+rVV10": -0.01}}, {"quantity": "largest rise", "definition": "Each method's own largest rise from one state to a later one, between the reactants and the products, among the path's states that it calculated. In r²SCAN+rVV10 it's from the adsorbed complex to the saddle.", "eV": {"r²SCAN+rVV10": 0.81, "HSE06-D3(BJ)": 0.84, "rev-vdW-DF2": 0.74, "RPBE": 1.05, "ωB97M-V": 0.85, "r²SCAN+rVV10 on a finer k-mesh": 0.81}, "agreement": "The slab's 4 methods with dispersion span 0.11 eV, or 14% of r²SCAN+rVV10's value.", "zero_point_term_to_add_eV": {"r²SCAN+rVV10": 0.0}}, {"quantity": "adsorption energy", "definition": "The energy of the adsorbed complex less that of the reactants apart. It's negative where the gas binds, before it reacts. The whole face wasn't searched.", "eV": {"r²SCAN+rVV10": -0.75, "HSE06-D3(BJ)": -0.74, "rev-vdW-DF2": -0.52, "RPBE": 0.58, "ωB97M-V": -0.76, "r²SCAN+rVV10 on a finer k-mesh": -0.75}, "agreement": "The slab's 4 methods with dispersion agree on the sign, and span 0.24 eV, or 32% of r²SCAN+rVV10's value. RPBE, without dispersion, has the opposite sign to r²SCAN+rVV10.", "zero_point_term_to_add_eV": {"r²SCAN+rVV10": 0.02}}, {"quantity": "reaction energy", "definition": "The energy of the products apart less that of the reactants apart. It's negative where the step releases energy. The surface after was relaxed from this path's end, and may not be in its lowest form.", "eV": {"r²SCAN+rVV10": -0.07, "HSE06-D3(BJ)": -0.06, "rev-vdW-DF2": 0.01, "RPBE": 0.1, "ωB97M-V": -0.03, "r²SCAN+rVV10 on a finer k-mesh": -0.07}, "agreement": "The slab's 4 methods with dispersion lie on both sides of zero, and span 0.08 eV. RPBE, without dispersion, has the opposite sign to r²SCAN+rVV10.", "zero_point_term_to_add_eV": {"r²SCAN+rVV10": 0.01}}, {"quantity": "reaction energy before anything leaves", "definition": "The energy of the path's end less that of the reactants apart.", "eV": {"r²SCAN+rVV10": -0.82, "HSE06-D3(BJ)": -0.81, "rev-vdW-DF2": -0.56, "RPBE": 0.23, "ωB97M-V": -0.79, "r²SCAN+rVV10 on a finer k-mesh": -0.82}, "agreement": "The slab's 4 methods with dispersion agree on the sign, and span 0.26 eV, or 32% of r²SCAN+rVV10's value. RPBE, without dispersion, has the opposite sign to r²SCAN+rVV10.", "zero_point_term_to_add_eV": {"r²SCAN+rVV10": 0.04}}, {"quantity": "desorption energy of what leaves", "definition": "The energy of the products apart less that of the path's end. It includes the surface's relaxation afterwards, and no barrier to it was searched for.", "eV": {"r²SCAN+rVV10": 0.76, "HSE06-D3(BJ)": 0.74, "rev-vdW-DF2": 0.57, "RPBE": -0.13, "ωB97M-V": 0.76, "r²SCAN+rVV10 on a finer k-mesh": 0.76}, "agreement": "The slab's 4 methods with dispersion agree on the sign, and span 0.19 eV, or 25% of r²SCAN+rVV10's value. RPBE, without dispersion, has the opposite sign to r²SCAN+rVV10.", "zero_point_term_to_add_eV": {"r²SCAN+rVV10": -0.03}}, {"quantity": "reaction energy once the surface has settled", "definition": "The same equation's energy, with the surface after in the lowest form that was found for the ligand on that atom. It was relaxed by DFT, at a cutoff of 570 eV throughout, and no path to it was calculated. This record's doubts don't cover that form. It counts from the lower form of the starting surface, and not from the path's own. Any moves count from a rebuilt surface, 0.06 eV below the prepared one in r²SCAN+rVV10, in which the Zr atom has 6 F as neighbours. r²SCAN+rVV10 chose those forms, and in rev-vdW-DF2, RPBE and HSE06-D3(BJ) the path's own starting surface is lower, and in RPBE the path's own product is lower.", "eV": {"r²SCAN+rVV10": -0.27, "rev-vdW-DF2": -0.19, "RPBE": -0.12, "HSE06-D3(BJ)": -0.23, "ωB97M-V": -0.22}, "agreement": "The slab's 4 methods with dispersion agree on the sign, and span 0.08 eV, or 30% of r²SCAN+rVV10's value. RPBE, without dispersion, has the same sign as r²SCAN+rVV10."}, {"quantity": "energy of the deepest bound state that was found", "definition": "From the reactants apart. DFT relaxed it from a given start. The way into it wasn't calculated. In it the exchange is done, and the molecule that is to leave is still adsorbed. It has the bonds Zr25–F163 2.34, Zr161–Cl169 2.34, F163–Si166 1.66, Si166–Cl167 2.02, Si166–Cl168 2.01 and Si166–C170 1.82 Å.", "eV": {"r²SCAN+rVV10": -1.17, "HSE06-D3(BJ)": -1.1, "rev-vdW-DF2": -0.83, "RPBE": 0.26, "ωB97M-V": -1.14, "r²SCAN+rVV10 on a finer k-mesh": -1.17}, "agreement": "The slab's 4 methods with dispersion agree on the sign, and span 0.34 eV, or 29% of r²SCAN+rVV10's value. RPBE, without dispersion, has the opposite sign to r²SCAN+rVV10."}, {"quantity": "rise from that state", "definition": "The energy of the leaving gas and the surface that this state leaves (which is lower than the surface after the step), less that state's. It is the leaving molecule's desorption (with any later settling of the surface), after the exchange, from the most strongly bound state that was found. It matters only if the molecule reaches that state. The other values count from the path's own states.", "eV": {"r²SCAN+rVV10": 0.92, "HSE06-D3(BJ)": 0.88, "rev-vdW-DF2": 0.66, "RPBE": -0.33, "ωB97M-V": 0.93, "r²SCAN+rVV10 on a finer k-mesh": 0.92}, "agreement": "The slab's 4 methods with dispersion span 0.27 eV, or 29% of r²SCAN+rVV10's value. RPBE, without dispersion, has the opposite sign to r²SCAN+rVV10."}], "rate_constants": {"about": "log₁₀ of rates in s⁻¹ over one saddle at one site, by harmonic transition-state theory. Each takes its method's energies, and r²SCAN+rVV10's quantum vibrations of the atoms that the zero-point terms cover, with those under 50 cm⁻¹ raised to that. The spread is that of the methods with dispersion. It isn't the whole error, since tunnelling, other paths, anharmonic motion and the other atoms' entropy are left out. None is given where a barrier is too low for the theory, or from a molecule that the method binds by under 3kT. They haven't been checked against measurements, and aren't rates of growth or etching.", "tables": [{"of": "From the gas over the saddle. It's for a free site and an ideal gas at 1 Torr, and holds while adsorbed molecules mostly desorb again. None is given where they would mostly fill the site.", "rates": [{"celsius": 150, "log10_per_second": {"r²SCAN+rVV10": -1.9, "HSE06-D3(BJ)": -2.5, "rev-vdW-DF2": -3.8, "RPBE": -13.7, "ωB97M-V": -2.2}, "spread_in_decades": 1.9}, {"celsius": 250, "log10_per_second": {"r²SCAN+rVV10": -1.5, "HSE06-D3(BJ)": -2.0, "rev-vdW-DF2": -3.1, "RPBE": -11.1, "ωB97M-V": -1.9}, "spread_in_decades": 1.6}, {"celsius": 350, "log10_per_second": {"r²SCAN+rVV10": -1.3, "HSE06-D3(BJ)": -1.7, "rev-vdW-DF2": -2.6, "RPBE": -9.4, "ωB97M-V": -1.6}, "spread_in_decades": 1.3}]}, {"of": "From the adsorbed complex over the saddle. The molecule can desorb instead, so this doesn't rank gases by how readily they react.", "rates": [{"celsius": 150, "log10_per_second": {"r²SCAN+rVV10": 1.9, "HSE06-D3(BJ)": 1.5, "rev-vdW-DF2": 2.8, "RPBE": null, "ωB97M-V": 1.4}, "spread_in_decades": 1.4}, {"celsius": 250, "log10_per_second": {"r²SCAN+rVV10": 3.8, "HSE06-D3(BJ)": 3.4, "rev-vdW-DF2": 4.4, "RPBE": null, "ωB97M-V": 3.4}, "spread_in_decades": 1.0}, {"celsius": 350, "log10_per_second": {"r²SCAN+rVV10": 5.0, "HSE06-D3(BJ)": 4.7, "rev-vdW-DF2": 5.6, "RPBE": null, "ωB97M-V": 4.7}, "spread_in_decades": 0.9}]}, {"of": "Backwards from the path's end over the saddle. The molecule can desorb instead, so this doesn't rank gases by how readily they react.", "rates": [{"celsius": 150, "log10_per_second": {"r²SCAN+rVV10": 1.5, "HSE06-D3(BJ)": 1.1, "rev-vdW-DF2": 2.7, "RPBE": null, "ωB97M-V": 1.6}, "spread_in_decades": 1.6}, {"celsius": 250, "log10_per_second": {"r²SCAN+rVV10": 3.5, "HSE06-D3(BJ)": 3.2, "rev-vdW-DF2": 4.5, "RPBE": null, "ωB97M-V": 3.6}, "spread_in_decades": 1.3}, {"celsius": 350, "log10_per_second": {"r²SCAN+rVV10": 4.9, "HSE06-D3(BJ)": 4.6, "rev-vdW-DF2": 5.7, "RPBE": null, "ωB97M-V": 4.9}, "spread_in_decades": 1.1}]}]}, "states": {"about": "All of these are r²SCAN+rVV10's, unless a key names another method. An atom's number is its place in the cell, and a bonded neighbour is any atom within about 1.3 times the sum of the covalent radii, which at a saddle can be a mere contact. Energies count from the surface before the step, with any arriving gas far away. An imaginary wavenumber is from DFT's curvature along a direction that the optimiser's model gave, so its size is a lower limit. Stiff vibrations are the harmonic ones above 1300 cm⁻¹, of the atoms around the reacting bonds alone. A slab's gap and edges are those of the whole thin slab at its k-points, surface states and underside included, so they aren't the material's own. Where a molecule has no bound empty level, its LUMO is a state of its box. The dipole is the whole cell's, and is positive where its positive end is on top.", "in_order": [{"state": "the surface before the step", "is": "a minimum", "lengths_Å": {"F164–Zr161": 1.88}, "bonded_neighbours_Å": {"Zr161": "F164 1.88, F162 1.89, F165 2.09, F146 2.10, F163 2.16, F141 2.16", "F164": "Zr161 1.88"}, "bader_charges_e": {"Zr161": 2.86, "F164": -0.66}, "gap_eV": {"r²SCAN+rVV10": 5.22, "HSE06-D3(BJ)": 6.74}, "band_edges_from_the_vacuum_eV": {"r²SCAN+rVV10": {"highest_filled": -10.55, "lowest_empty": -5.33}, "HSE06-D3(BJ)": {"highest_filled": -11.74, "lowest_empty": -4.99}}, "dipole_e_Å": -0.05}, {"state": "the arriving gas", "is": "a molecule of SiCH₃Cl₃", "lengths_Å": {"Si166–Cl167": 2.04}, "stiff_vibrations_per_cm": [1443, 1444, 3043, 3127, 3128], "bonded_neighbours_Å": {"Si166": "C170 1.84, Cl168 2.04, Cl167 2.04, Cl169 2.04", "Cl167": "Si166 2.04"}, "bader_charges_e": {"Si166": 2.99, "Cl167": -0.78}, "homo_lumo_gap_eV": {"r²SCAN+rVV10": 7.48, "HSE06-D3(BJ)": 8.03}}, {"state": "the adsorbed complex", "is": "a minimum off the path, the lowest that was found with the gas whole, which may lie at another site", "energy_eV": -0.75, "lengths_Å": {"Si166–Cl167": 2.02, "Cl168–Zr25": 2.91, "Cl168–Zr32": 3.72}, "stiff_vibrations_per_cm": [1435, 1440, 3038, 3123, 3136], "bonded_neighbours_Å": {"Zr25": "F143 1.88, F133 2.01, F124 2.04, F110 2.06, F116 2.10, F119 2.14, Cl168 2.91", "Zr32": "F150 1.89, F138 2.06, F135 2.06, F140 2.08, F111 2.09, F115 2.16, F137 2.18", "Si166": "C170 1.83, Cl169 2.02, Cl167 2.02, Cl168 2.13", "Cl167": "Si166 2.02", "Cl168": "Si166 2.13, Zr25 2.91"}, "bader_charges_e": {"Zr25": 2.87, "Zr32": 2.9, "Si166": 2.98, "Cl167": -0.75, "Cl168": -0.75, "sum over the atoms from the gas": 0.1}, "gap_eV": {"r²SCAN+rVV10": 3.96, "HSE06-D3(BJ)": 4.96}, "dipole_e_Å": 0.4, "other_bonds_since_the_reactants": "Zr25–Cl168 formed"}, {"state": "the path's start", "is": "a minimum", "energy_eV": -0.5, "lengths_Å": {"Cl167–Zr161": 2.86, "Si166–F164": 3.2, "Si166–Cl167": 2.1, "F164–Zr161": 1.9}}, {"state": "the saddle", "is": "a saddle", "energy_eV": 0.06, "lengths_Å": {"Cl167–Zr161": 2.54, "Si166–F164": 1.85, "Si166–Cl167": 2.38, "F164–Zr161": 2.1}, "angles_deg": {"Si166–Cl167–Zr161": 91, "F164–Zr161–Cl167": 68, "Cl167–Si166–F164": 75, "Zr161–F164–Si166": 125}, "imaginary_wavenumber_per_cm": 75, "stiff_vibrations_per_cm": [1446, 1447, 3043, 3131, 3138], "bonded_neighbours_Å": {"Zr161": "F162 1.89, F146 2.08, F164 2.10, F165 2.12, F141 2.12, F163 2.20, Cl167 2.54", "F164": "Si166 1.85, Zr161 2.10", "Si166": "C170 1.84, F164 1.85, Cl169 2.06, Cl168 2.08, Cl167 2.38", "Cl167": "Si166 2.38, Zr161 2.54"}, "bader_charges_e": {"Zr161": 2.83, "F164": -0.82, "Si166": 2.98, "Cl167": -0.65}, "gap_eV": {"r²SCAN+rVV10": 2.52, "HSE06-D3(BJ)": 3.54}, "dipole_e_Å": 0.14}, {"state": "the path's end", "is": "a minimum", "energy_eV": -0.82, "lengths_Å": {"Cl167–Zr161": 2.36, "Si166–F164": 1.65, "Si166–Cl167": 3.66, "F164–Zr161": 2.32}, "stiff_vibrations_per_cm": [1440, 1442, 3037, 3124, 3135], "bonded_neighbours_Å": {"Zr161": "F162 1.89, F146 2.08, F141 2.12, F165 2.16, F163 2.24, F164 2.32, Cl167 2.36", "F164": "Si166 1.65, Zr161 2.32", "Si166": "F164 1.65, C170 1.83, Cl169 2.01, Cl168 2.01", "Cl167": "Zr161 2.36"}, "bader_charges_e": {"Zr161": 2.78, "F164": -0.87, "Si166": 3.08, "Cl167": -0.6}, "gap_eV": {"r²SCAN+rVV10": 3.64, "HSE06-D3(BJ)": 4.65}, "dipole_e_Å": 0.58}, {"state": "the surface after the step", "is": "a minimum", "lengths_Å": {"Cl167–Zr161": 2.35}, "bonded_neighbours_Å": {"Zr161": "F162 1.88, F146 2.01, F141 2.08, F165 2.18, F163 2.23, Cl167 2.35", "Cl167": "Zr161 2.35"}, "bader_charges_e": {"Zr161": 2.76, "Cl167": -0.58}, "gap_eV": {"r²SCAN+rVV10": 3.57, "HSE06-D3(BJ)": 4.61}, "band_edges_from_the_vacuum_eV": {"r²SCAN+rVV10": {"highest_filled": -8.88, "lowest_empty": -5.32}, "HSE06-D3(BJ)": {"highest_filled": -9.58, "lowest_empty": -4.97}}, "dipole_e_Å": -0.03}, {"state": "the leaving gas", "is": "a molecule of SiCH₃Cl₂F", "lengths_Å": {"Si166–F164": 1.58}, "stiff_vibrations_per_cm": [1444, 1446, 3048, 3125, 3131], "bonded_neighbours_Å": {"F164": "Si166 1.58", "Si166": "F164 1.58, C170 1.83, Cl169 2.03, Cl168 2.03"}, "bader_charges_e": {"F164": -0.87, "Si166": 3.1}, "homo_lumo_gap_eV": {"r²SCAN+rVV10": 7.92, "HSE06-D3(BJ)": 8.29}}]}, "structures": {"about": "Positions in Å of the reacting groups and the atoms that hold them, with the vacuum along +z. The minima and saddles are r²SCAN+rVV10's. The slab is periodic in its plane, so two bonded atoms may be printed a cell apart.", "the path's start": "F141 8.08 9.64 18.63; F146 10.64 7.64 18.38; Zr161 9.62 8.72 19.83; F162 8.45 9.05 21.28; F163 10.53 10.45 18.81; F164 11.16 9.09 20.88; F165 8.28 7.11 19.24; Si166 11.50 6.53 22.77; Cl167 10.08 6.29 21.24; Cl168 11.39 4.78 23.80; Cl169 13.32 6.69 21.92; C170 11.03 7.96 23.82; H171 11.69 8.00 24.69; H172 11.12 8.88 23.26; H173 10.00 7.84 24.16", "the saddle": "F141 8.09 9.55 18.57; F146 10.57 7.70 18.25; Zr161 9.59 8.69 19.79; F162 8.68 9.51 21.22; F163 10.55 10.41 18.83; F164 11.40 9.08 20.80; F165 8.24 7.12 19.32; Si166 12.04 8.09 22.23; Cl167 10.32 6.75 21.26; Cl168 12.69 6.32 23.11; Cl169 13.89 8.85 21.75; C170 11.15 9.04 23.53; H171 11.79 9.07 24.42; H172 10.94 10.06 23.21; H173 10.21 8.55 23.80", "the path's end": "F141 7.97 9.74 18.88; F146 10.96 7.73 18.68; Zr161 9.60 8.80 19.84; F162 9.38 10.21 21.06; F163 10.73 10.41 18.77; F164 11.67 8.86 20.88; F165 8.49 7.36 18.66; Si166 12.63 8.09 21.98; Cl167 9.11 7.20 21.51; Cl168 12.66 6.15 21.44; Cl169 14.45 8.93 21.76; C170 11.90 8.40 23.63; H171 12.56 8.01 24.41; H172 11.79 9.48 23.79; H173 10.93 7.92 23.71", "the deeper bound state": "Zr25 2.60 11.85 17.93; F141 8.11 9.52 18.40; F146 10.59 7.71 18.26; Zr161 9.56 8.72 19.75; F162 10.68 10.33 18.85; F163 4.02 13.24 19.16; F164 8.76 9.94 20.95; F165 8.24 7.15 19.41; Si166 4.40 13.64 20.73; Cl167 2.63 13.69 21.69; Cl168 5.51 12.09 21.38; Cl169 10.85 7.65 21.39; C170 5.29 15.23 20.67; H171 4.66 16.00 20.23; H172 5.55 15.54 21.69; H173 6.22 15.13 20.11"}, "notes_on_the_results": {"doubts": ["In the adsorbed complex, from which the barrier counts, the gas is bonded to Zr25 and not to the reacting site. It binds there by 0.75 eV in r²SCAN+rVV10, so much of that value may be its release, and not the reaction's own barrier."]}, "run_times": ["search for a molecule's low forms with the learned potential OrbMol-v2, 2 runs (8 atoms): 15 to 17 s each on 8 vCPUs (AMD EPYC, Intel Xeon).", "search for the step's paths with the learned potential PET-MAD and D3(BJ) (173 atoms): 6,683 s on 16 vCPUs (AMD EPYC).", "r²SCAN+rVV10 relaxation, with the learned potential PET-MAD choosing the steps, 19 runs (165 to 173 atoms): 95 to 359 s each on 16 vCPUs (AMD EPYC, AMD EPYC 9755, Intel Xeon, Intel Xeon 6975P-C, Intel Xeon Platinum 8488C).", "r²SCAN+rVV10 single point, with a search for lower electronic states, 28 runs (165 to 173 atoms): 165 to 1,285 s each on 16 vCPUs (AMD EPYC, AMD EPYC 9755, Intel Xeon, Intel Xeon 6975P-C, Intel Xeon Platinum 8488C).", "r²SCAN+rVV10 relaxation of a molecule in the DFT code, with the learned potential PET-MAD choosing the steps, 3 runs (8 atoms): 45 to 148 s each on 8 vCPUs (AMD EPYC, Intel Xeon).", "r²SCAN+rVV10 single point of a molecule in the DFT code, with a search for lower electronic states, 9 runs (8 atoms): 35 to 257 s each on 8 vCPUs (AMD EPYC, Intel Xeon).", "r²SCAN+rVV10 search for saddles and their ends in the DFT code, with the learned potential PET-MAD choosing the steps (173 atoms): 1,025 s on 16 vCPUs (AMD EPYC).", "rev-vdW-DF2 single point of a molecule in the DFT code, with a search for lower electronic states, 4 runs (8 atoms): 50 to 227 s each on 8 vCPUs (AMD EPYC, Intel Xeon).", "RPBE single point of a molecule in the DFT code, with a search for lower electronic states, 4 runs (8 atoms): 22 to 36 s each on 8 vCPUs (AMD EPYC, Intel Xeon).", "HSE06-D3(BJ) single point of a molecule in the DFT code, with a search for lower electronic states, 4 runs (8 atoms): 44 to 210 s each on 8 vCPUs (AMD EPYC, Intel Xeon).", "ωB97M-V single point of a molecule in the DFT code, with a search for lower electronic states, 2 runs (8 atoms): 229 to 266 s each on 8 vCPUs (AMD EPYC, Intel Xeon).", "rev-vdW-DF2 single point, with a search for lower electronic states, 6 runs (165 to 173 atoms): 91 to 223 s each on 16 vCPUs (AMD EPYC, AMD EPYC 9755, Intel Xeon 6975P-C).", "RPBE single point, with a search for lower electronic states, 6 runs (165 to 173 atoms): 73 to 150 s each on 16 vCPUs (AMD EPYC 9755, Intel Xeon).", "HSE06-D3(BJ) single point, with a search for lower electronic states (165 atoms): 20 s on one H200.", "ωB97M-V single point, with a search for lower electronic states (165 atoms): 54 s on one H200.", "rev-vdW-DF2 single points on 4 structures in the DFT code, with a search for lower electronic states (173 atoms): 908 s on 16 vCPUs (Intel Xeon).", "RPBE single points on 4 structures in the DFT code, with a search for lower electronic states (173 atoms): 373 s on 16 vCPUs (Intel Xeon).", "HSE06-D3(BJ) single points on 4 structures in the DFT code, with a search for lower electronic states (173 atoms): 106 s on one H100.", "ωB97M-V single points on 4 structures in the DFT code, with a search for lower electronic states (173 atoms): 333 s on one H100.", "r²SCAN+rVV10 single points on 4 structures in the DFT code, with a search for lower electronic states (173 atoms): 3,006 s on 16 vCPUs (Intel Xeon).", "r²SCAN+rVV10 force constants by finite differences in the DFT code, 6 runs (165 to 173 atoms): 615 to 3,352 s each on 16 vCPUs (AMD EPYC, AMD EPYC 9755, Intel Xeon, Intel Xeon 6975P-C).", "r²SCAN+rVV10 force constants by finite differences in the DFT code, 2 runs (8 atoms): 338 to 407 s each on 8 vCPUs (Intel Xeon).", "search for bound states with the learned potential PET-MAD and D3(BJ) (173 atoms): 896 s on 16 vCPUs (AMD EPYC).", "HSE06-D3(BJ) single point, with a search for lower electronic states, 5 runs (165 to 173 atoms): 22 to 28 s each on one H100.", "ωB97M-V single point, with a search for lower electronic states, 5 runs (165 to 173 atoms): 67 to 84 s each on one H100.", "search for low forms with the learned potential PET-MAD and D3(BJ), 3 runs (160 to 165 atoms): 2,609 to 4,687 s each on 16 vCPUs (AMD EPYC, Intel Xeon).", "search for low forms with the learned potential PET-MAD and D3(BJ) (165 atoms): 3,458 s on 32 vCPUs (AMD EPYC).", "r²SCAN+rVV10 relaxation of a molecule in the DFT code, with the learned potential OrbMol-v2 choosing the steps, 2 runs (8 atoms): 35 to 36 s each on 16 vCPUs (AMD EPYC).", "a run of the DFT code that needed more memory, 2 runs (8 atoms): 96 to 100 s each on 8 vCPUs (AMD EPYC).", "ωB97M-V single point of a molecule in the DFT code, with a search for lower electronic states, 2 runs (8 atoms): 15 to 22 s each on one H200."]}